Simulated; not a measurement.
{"formula": "Zr3TiO8", "space_group": "I-42m", "property": "relaxed structure and formation energy", "method": {"name": "r²SCAN", "program": "dft", "known_error": "On oxides and halides in our tests, it missed measured formation enthalpies by 0.07 eV per atom and volumes by 1% on average. Its competing phases and elements may have used one too. Put on one zero, their energies agreed within 0.13 meV per atom in nine of ten, but about one magnetic run in fifty ended in another state."}, "notes": ["A learned potential took the relaxation's first steps, and DFT finished it. No distortion of lower symmetry was looked for, except any that an order of spins or orbitals brings, so the crystal may be unstable against one.", "The hull is built from a list of measured and predicted phases of these elements, in the same method. Most of those were relaxed by a learned potential and then loosely by DFT, which in a few left the potential's cell as it was.", "In our tests the cohesive energies of 22 transition metals missed by 0.4 eV per atom on average, and a compound carries its elements' errors in proportion.", "A label such as Zr1 counts that element's sites, in the structure's order.", "The formation energy is relative to ω-Zr (lower in r²SCAN than its usual form), ω-Ti (lower in r²SCAN than its usual form) and O₂ molecules.", "Our list of phases has no other structure of this formula, so none was compared.", "The relaxed crystal is itself among the listed phases, one from the Materials Project.", "In a wide-gap oxide of Ti, V, Nb, Ta, Mo or W, the gap in r²SCAN is typically 0 to 15% below the measured edge of absorption, by our tests."], "caution": "Some of these results are doubtful; see the notes after them.", "structure": {"cell": {"a": 5.041, "c": 10.462}, "sites": [["Zr", "2a", 0, 0, 0], ["Zr", "4d", 0, 0.5, 0.25], ["Ti", "2b", 0, 0, 0.5], ["O", "8i", 0.2073, 0.2073, 0.1572], ["O", "8i", 0.2222, 0.2222, 0.4085]], "relaxed_in": "r²SCAN", "before_relaxation": {"source": "a calculated one from the Materials Project", "space_group": "I-42m", "cell": {"a": 5.1, "c": 10.626}, "sites": [["Zr", "2a", 0, 0, 0], ["Zr", "4d", 0, 0.5, 0.25], ["Ti", "2b", 0, 0, 0.5], ["O", "8i", 0.2081, 0.2081, 0.1578], ["O", "8i", 0.2228, 0.2228, 0.41]]}}, "values": {"formation_energy_eV_per_atom": -3.616, "energy_above_hull_meV_per_atom": 22, "cohesive_energy_eV_per_atom": 7.32, "band_gap_eV": 3.88, "gap_is_direct": false, "least_direct_gap_eV": 3.99, "density_g_per_cm3": 5.61, "volume_Å3_per_atom": 11.08, "magnetic_order": "none", "dimensions_of_bonding": 3, "is_polar": false, "nearest_neighbours_Å": {"Ti–O": 1.85, "Zr–O": 2.05}, "neighbours": {"Zr1": "8 O (4 at 2.20 and 4 at 2.21 Å) [ZrO₈ triangular dodecahedron]", "Zr2": "8 O (4 at 2.05 and 4 at 2.44 Å)", "Ti": "8 O (4 at 1.85 and 4 at 2.66 Å) [TiO₄ tetrahedron, angles 106 to 118°]", "O1": "3 Zr (2 at 2.05 and 1 at 2.21 Å) and 1 Ti at 2.66 Å", "O2": "1 Ti at 1.85 Å and 3 Zr (1 at 2.20 and 2 at 2.44 Å)"}, "shortest_distances_of_other_pairs_Å": {"Zr–Zr": 3.56, "Zr–Ti": 3.56}, "lowest_mixture_of_other_formulas": [{"formula": "ZrO2", "space_group": "P2_1/c", "share_of_atoms": 0.75, "formation_energy_eV_per_atom": -3.742, "structure_is_from": "the Materials Project"}, {"formula": "TiO2", "space_group": "I4_1/amd", "share_of_atoms": 0.25, "formation_energy_eV_per_atom": -3.326, "structure_is_from": "the Materials Project"}], "energy_above_that_mixture_meV_per_atom": 22}, "notes_on_the_results": {"notes": ["In a separate calculation of its elastic constants at 0 K, a strain lowered the structure's energy, so it came out mechanically unstable. These values are for it undistorted.", "The TiO₂ in the mixture lies 14 meV per atom below its usual form, which is in space group P4_2/mnm (COD 9001681).", "No moments survive from a start with parallel spins.", "The band gap is indirect, from the zone-boundary point k = (0, 0, 1) to the zone-boundary point k = (0.5, 0.5, 0). The least direct gap lies at the zone-boundary point k = (0, 0, 1). Here k is in the reciprocal axes of the conventional cell."]}, "run_times": {"relaxation_and_ground_state": ["The learned potential PET-MAD, first guess at the structure, which DFT may not use (12 atoms): 10 s on 4 vCPUs (AMD EPYC).", "r²SCAN single point, 2 runs (12 atoms): 12 s (75 k-points, spin-polarised) and 13 s (288 k-points) on 4 vCPUs (Intel Xeon).", "r²SCAN relaxation (12 atoms, 75 k-points, 5 steps): 11 s on 4 vCPUs (Intel Xeon).", "r²SCAN single point with band energies, 2 runs (12 atoms, 75 k-points): 6 s (bands at 14 k-points) and 11 s (bands at 55 k-points) on 4 vCPUs (Intel Xeon).", "Together these used 4.2 vCPU-minutes."]}}